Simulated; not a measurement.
{"formula": "HgS", "space_group": "P3_221", "property": "surface energy and band edges", "of": {"face": "(1 1 -2 0)", "terminations": ["S, with 2 Hg at 1.47 Å beneath it as cut", "Hg, with 2 S at 0.13 Å and 2 Hg at 1.73 Å beneath it as cut"]}, "method": {"name": "r²SCAN+rVV10 on a slab, with HSE06 for the band edges that are marked so", "program": "dft", "known_error": "In our tests on ten faces, ionisation energies were on average 0.4 eV off in HSE06 and 0.8 in r²SCAN, and up to 1.1 and 1.7 too low (MgO), and seven faces' affinities 0.3 and 0.4 eV off on average, and up to 0.9 and 1.2; the surface energy is untested."}, "notes": ["The band edges are the crystal's own, and leave out the face's states in the gap, which either side may hold.", "Layers, chains or molecules can stay where the learned potential left them, with forces under the limit, so the outer atoms' moves are unsure.", "The cut isn't flat, but goes round some atoms.", "The cut breaks only long contacts, 11.6 Hg–S (3.11 Å) per nm², for the two new faces together.", "The slab's two sides differ, so its energy and stress are their means, and any pair of numbers is in the order of the terminations.", "The slab is bare and stoichiometric. A learned potential (PET-OMat) chose its cut and starting positions, from which r²SCAN+rVV10 relaxed it, with its middle held. A reconstruction may have been missed.", "The values leave out spin–orbit coupling.", "The remaining notes are on the crystal's structure and ground state.", "The gap in r²SCAN+rVV10 is typically 20 to 30% too narrow, by our tests."], "values": {"mean_surface_energy_J_per_m2": 0.37, "ionisation_energy_eV": [6.28, 5.96], "electron_affinity_eV": [4.64, 4.32], "ionisation_energy_hse06_eV": [6.65, 6.32], "electron_affinity_hse06_eV": [4.44, 4.11], "filled_surface_states_above_valence_top_eV": 0.14, "mean_tensile_surface_stress_averaged_over_directions_N_per_m": 0.1, "outer_atoms_move_out_from_slab_middle_A": [{"S": 0.07}, {"Hg": -0.17}]}, "measured": ["Measured on HgS (phase not stated): ionisation energy 5.9 eV (photoelectric threshold)."], "structure": {"cell": {"a": 4.161, "c": 9.533}, "sites": [["Hg", "3a", 0.277, 0, "2/3"], ["S", "3b", 0.5075, 0, "1/6"]], "relaxed_in": "r²SCAN+rVV10", "starting_structure": "a measured one from the Crystallography Open Database", "slab": {"atoms": 48, "thickness_A": 16.6, "surface_cell": {"a": 7.21, "b": 9.53, "gamma": 90.0}}}, "ground_state": {"method": "r²SCAN+rVV10", "program": "dft", "energy_above_hull_meV_per_atom": 0, "magnetic_order": "none"}, "run_times": {"this_property": ["The learned potential PET-OMat, first guess at the structure, which DFT may not use (6 atoms): 10 s on 4 vCPUs (AMD EPYC).", "The learned potential PET-OMat, screening and relaxations of candidate slabs, 3 runs (at most 128 atoms): from 74 s (1 face) to 3.8 min (13 faces) on 16 vCPUs, summing to 6.3 min.", "r²SCAN+rVV10 relaxation in a fixed cell, 6 runs (cell with vacuum): from 99 s (24 atoms, 8 k-points, 6 steps) to 6.8 min (48 atoms, 6 k-points, 4 steps) on 16 vCPUs (AMD EPYC), summing to 22 min.", "r²SCAN+rVV10 single point, 7 runs (cell with vacuum): from 24 s (24 atoms, 15 k-points) to 2.6 min (42 atoms, 10 k-points) on 16 vCPUs, summing to 9.0 min.", "r²SCAN+rVV10 single point, 6 runs: from 8 s (6 atoms, 108 k-points) to 2.3 min (30 atoms, 6 k-points, cell with vacuum) on 4 vCPUs (AMD EPYC), summing to 5.3 min.", "r²SCAN+rVV10 single point with band energies, 3 runs (cell with vacuum): from 2.5 min (42 atoms, 10 k-points, bands at 21 k-points) to 4.7 min (48 atoms, 9 k-points, bands at 17 k-points) on 16 vCPUs (AMD EPYC), summing to 11 min.", "r²SCAN+rVV10 single point with band energies, 2 runs (6 atoms, bands at 1 k-point): 5 s (72 k-points) and 5 s (75 k-points) on 4 vCPUs (AMD EPYC).", "HSE06 single point with band energies (6 atoms, 72 k-points, bands at 2 k-points): 36 s on 16 vCPUs (Intel Xeon).", "HSE06 single point, 3 runs (cell with vacuum): from 7.0 min (24 atoms, 6 k-points) to 15 min (30 atoms, 6 k-points) on 16 vCPUs (AMD EPYC), summing to 33 min.", "Together these used 22 vCPU-hours.", "These runs were for 3 cuts of its faces together."]}}